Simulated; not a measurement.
{"formula": "La2Zn3In", "space_group": "Fmmm", "property": "electric field gradients and quadrupole couplings", "method": {"name": "r²SCAN", "program": "dft", "known_error": "In our tests on 74 crystals, none a known magnet or with a U, 83 quadrupole couplings lay typically 10% from the measured ones, but small ones can be far off, and in four salts with nearly degenerate d orbitals Fe's Mössbauer splittings were mostly 1.6 to 3 times too large."}, "notes": ["The gradients are for atoms at rest. Vzz is the tensor's principal value of largest size. A coupling is the size of eQVzz/h, for the isotope's tabulated quadrupole moment Q (Stone, IAEA, INDC(NDS)-0833, 2021). A site's number counts its element's sites in the structure's order.", "Spin–orbit coupling is left out, which can move the gradients at and beside In. In our tests it moved some heavy elements' by next to nothing, and Bi's in Bi₂Se₃ by over half.", "The gradients are those of the magnetic state, whose order, uneven filling of the orbitals or slight distortion can give a site a gradient or an asymmetry that the structure's symmetry forbids. Where it makes a site's atoms differ, the largest is given. An NQR line leaves out the hyperfine field of that order, which would split it."], "caution": "Some of these results are doubtful; see the notes after them.", "structure": {"cell": {"a": 7.827, "b": 9.349, "c": 16.172}, "sites": [["La", "8f", 0.25, 0.25, 0.25], ["La", "8g", 0.2386, 0, 0], ["Zn", "8i", 0, 0, 0.1634], ["Zn", "16m", 0, 0.2462, 0.0807], ["In", "8i", 0, 0, 0.3355]], "relaxed_in": "r²SCAN", "starting_structure": "a calculated one from the Alexandria database"}, "values": {"sites": {"La1": {"Vzz_1e21_V_per_m2": 2.1, "asymmetry": 0.27, "isotope": "139La", "quadrupole_coupling_size_MHz": 10.5, "highest_NQR_line_MHz": 2.23}, "La2": {"Vzz_1e21_V_per_m2": 3.03, "asymmetry": 0.02, "isotope": "139La", "quadrupole_coupling_size_MHz": 15.1, "highest_NQR_line_MHz": 3.23}, "Zn1": {"Vzz_1e21_V_per_m2": 7.9, "asymmetry": 0.09, "isotope": "67Zn", "quadrupole_coupling_size_MHz": 23.3, "highest_NQR_line_MHz": 6.98}, "Zn2": {"Vzz_1e21_V_per_m2": 7.79, "asymmetry": 0.07, "isotope": "67Zn", "quadrupole_coupling_size_MHz": 23.0, "highest_NQR_line_MHz": 6.88}, "In": {"Vzz_1e21_V_per_m2": 6.56, "asymmetry": 0.19, "Vzz_axis": "along a", "isotope": "115In", "quadrupole_coupling_size_MHz": 122, "highest_NQR_line_MHz": 20.3}}}, "ground_state": {"method": "r²SCAN", "program": "dft", "energy_above_hull_meV_per_atom": 42, "magnetic_order": "ferromagnetic", "kind_of_order_is_decided_in_this_method": false}, "notes_on_the_results": {"notes": ["By Löwdin's projections, In's p orbital along the axis of Vzz holds 0.99 electrons, and the two across it 1.01 each on average. These counts move charge from anions to cations, so they compare only between sites with like neighbours, and to about 0.03 electron. In our tests an imbalance of under 0.2 electron followed the gradient poorly.", "At La1, La2, Zn1 and Zn2, a coarser mesh of k-points may change the gradient by up to a quarter, or by 0.04 × 10²¹ V/m² where it is small.", "The remaining notes are on the crystal's structure and ground state.", "The magnetic order is undecided, since the lowest states are too close to rank with confidence. DFT often gives a metal weak moments that the real one lacks, so this one's may not be real."]}, "run_times": {"this_property": ["r²SCAN single point with electric field gradients, 2 runs (12 atoms, spin-polarised): 48 s (297 k-points) and 85 s (720 k-points) on 16 vCPUs (AMD EPYC).", "r²SCAN single point (12 atoms, 297 k-points, spin-polarised): 49 s on 16 vCPUs (AMD EPYC).", "Together these used 49 vCPU-minutes."]}}